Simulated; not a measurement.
{"formula": "La2IrPt", "space_group": "P-3m1", "property": "Mössbauer parameters", "of": {"nucleus": "193Ir"}, "method": {"name": "r²SCAN", "program": "dft", "known_error": "These runs use's own PAW data, which differ from the ground state's."}, "notes": ["Spin–orbit coupling is left out, which can move the gradients at and beside Ir and Pt. In our tests it moved some heavy elements' by next to nothing, and Bi's in Bi₂Se₃ by over half."], "values": {"sites": {"Ir": {"isomer_shift_mm_per_s": 2.38, "quadrupole_splitting_mm_per_s": -6.18, "Vzz_1e21_V_per_m2": -40.1, "asymmetry": 0, "Vzz_axis": "along c (towards a neighbouring Pt)"}}}, "structure": {"cell": {"a": 4.568, "c": 5.728}, "sites": [["La", "2d", "1/3", "2/3", 0.2397], ["Ir", "1a", 0, 0, 0], ["Pt", "1b", 0, 0, 0.5]], "relaxed_in": "r²SCAN", "starting_structure": "a guess, made by putting other elements into another crystal's structure, and relaxing or resizing it with learned potentials"}, "ground_state": {"method": "r²SCAN", "program": "dft", "energy_above_hull_meV_per_atom": 0, "magnetic_order": "none"}, "notes_on_the_results": {"notes": ["The parameters are for atoms at rest. Velocities are for the γ ray of 73 keV. The splitting has the sign of eQVzz, for the ground level's tabulated quadrupole moment Q of +751 mb (Stone, IAEA, INDC(NDS)-0833, 2021).", "By Löwdin's projections in the DFT code, Ir's d orbitals hold 8.14 electrons, and dxy + dx²−y² − (dxz + dyz)/2 − dz² is +0.09, with z along the axis of Vzz. These counts move charge from anions to cations, so they compare only between sites with like neighbours, and to about 0.03 electron. A positive imbalance makes Vzz more positive, but uneven p orbitals, which aren't counted, often outweigh it.", "The isomer shift is against Ir metal, from the density at the nucleus by a straight line that is fitted to the measured shifts of 7 sites. So few sites make the known error itself unsure, and five of them are complex ions, which we calculated in salts of our own choice."]}, "run_times": {"this_property": ["r²SCAN single point with electric field gradients (4 atoms, 11,760 k-points): 4.7 min on 4 vCPUs (Intel Xeon).", "r²SCAN single point with electric field gradients on a coarser k-mesh as a check (4 atoms, 3,888 k-points): 84 s on 4 vCPUs (Intel Xeon).", "r²SCAN single point (4 atoms, 2,304 k-points): 31 s on 4 vCPUs (AMD EPYC).", "Together these used 27 vCPU-minutes."]}}